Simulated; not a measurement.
{"material": "amorphous SiO₂/largely crystalline HfO₂ with an oxide layer of 50% Ce and 50% Po", "family": "dipole layers between amorphous silica and largely crystalline hafnia", "design": {"dopant": "Ce", "codopant": "Po", "share": 50}, "added_cations_1e14_per_cm2": {"Ce": 3.63, "Po": 3.63}, "method": "Learned potentials made this structure. NEP89 quenched the two films, and PET-MAD relaxed them, and then, with every mass set to 25 u, melted the middle of the stack at 5000 K, held it at 3200 K for 4.5 ps, cooled it to 1400 K in 9 ps and then to 100 K, and relaxed it. r²SCAN at 500 eV (PAW, Γ point, dipole correction) then relaxed it for up to 12 steps, towards 0.12 eV/Å. Atoms tagged 0 stayed where the potentials put them, and those tagged 2 moved as one body. The undoped stacks' and crystalline oxides' values were calculated beforehand in the DFT code, with the same PAW files. A threshold shift is the vacuum step of a blank, which is the same stack with a layer of HfO₂, less this stack's.", "check_against_measurements": "This method missed its check: for six elements, differences between mean shifts were 0.32 V off, where 0.25 was allowed and predicting no change gives 0.44. That supports a large change's direction, and not its size. The other quantities are unchecked. No measured shift was compared for Ce. No measured shift was compared for Po.", "limits": "There is no silicon channel, gate metal or fixed charge, and the layer was put at the interface by hand. The potentials have no explicit long-range electrostatics. PET-MAD's energies favour large dipoles more than r²SCAN's do, so it probably exaggerates differences between layers. The slab's free faces can set its gap. The melt's height is fixed by an assumed volume for each oxide, which the added thickness mostly repeats.", "note": "This is one small glass. Its step scatters from glass to glass by 0.6 to 1.2 V, depending on the layer, so only the mean of many is a prediction. A state's shares are as the DFT code divides it among the atoms, and another division would give other shares.", "zero_of_the_shifts": "The blank only adds HfO₂ to HfO₂, which should shift nothing, yet its vacuum step lies 0.26 ± 0.05 V from that of the stack with no layer, for an unknown cause. So the zero of these shifts is unsure by about that much, and those from the blank were mostly more negative than the measured ones.", "threshold_shift_of_all_cells_V": {"mean": -0.741, "standard_error": 0.06, "cells": 122, "mean_from_the_stack_with_no_layer": -0.474}, "r2SCAN": {"vacuum_step_hafnia_less_silica_eV": -1.156, "slab_gap_eV": 1.47, "highest_filled_state_shares": {"O": 0.95, "Si": 0.0, "Hf": 0.04, "Po": 0.0, "Ce": 0.01}, "lowest_empty_state_shares": {"O": 0.04, "Si": 0.0, "Hf": 0.0, "Po": 0.0, "Ce": 0.95}, "threshold_shift_V": -0.685, "largest_force_left_eV_per_angstrom": 0.117, "dopants": {"Ce": {"effective_coordination_number": 6.01, "oxygen_bond_angstrom": 2.291, "share_of_its_oxygens_on_Si": 0.24, "share_of_its_oxygens_on_Hf": 0.67}, "Po": {"effective_coordination_number": 3.49, "oxygen_bond_angstrom": 2.077, "share_of_its_oxygens_on_Si": 0.4, "share_of_its_oxygens_on_Hf": 0.47}}, "Si_O_Si_bridges": 43, "oxygens_on_one_Si": 10, "O_O_bonds": 0}, "structure_from_the_learned_potentials": {"cell_angstrom": [10.5, 10.5, 30.0], "elements": "O Si O Si O O Si Si O Si O Si O O O O Si O O O O Si Si O O O Si O O O O O Si O O O O Si O O O O Si O O Si Si Si O O O Si O O Si O O O O O O Si Si O O O O O Si Si Si Si O Hf O O Hf O O O Hf Hf O O O Hf O Hf O Hf O O Hf O O O O Hf O O O O O Hf Hf O O Hf Hf O O Hf Hf O Hf O O Hf O O O O O O O O Hf O Hf O Hf O O O O O O Hf O O O Hf Hf Hf O O Po O O O Po O Po O Ce O O Ce Ce O O O O O O Ce O Po", "tags": "001110000111110001010111100110010101011101101011111100110110000000000011112222222112121111212222121111112121222222222121111222211122121211112111111111111111111111111111", "positions_angstrom": [[10.264, 2.8, 5.725], [2.263, 7.018, 7.269], [3.719, 5.765, 13.823], [7.643, 0.288, 12.568], [4.556, 2.102, 15.562], [3.798, 2.827, 8.514], [10.419, 5.594, 7.765], [8.931, 3.667, 6.234], [3.517, 6.931, 6.266], [5.291, 6.103, 13.642], [4.738, 1.257, 10.415], [3.846, 2.566, 10.102], [7.098, 3.432, 10.966], [4.862, 9.159, 10.809], [2.628, 7.058, 8.85], [5.298, 7.05, 8.09], [6.586, 6.3, 8.682], [1.278, 8.33, 10.823], [7.691, 7.498, 8.747], [9.128, 6.693, 10.912], [1.378, 5.684, 7.086], [0.265, 2.487, 14.312], [4.289, 8.261, 12.039], [9.263, 2.334, 10.18], [0.748, 0.316, 11.257], [4.754, 1.205, 6.573], [3.985, 2.627, 6.91], [7.019, 0.096, 11.053], [2.823, 1.169, 12.882], [5.816, 10.239, 8.544], [1.142, 0.468, 6.355], [3.479, 9.086, 13.144], [9.658, 3.0, 8.795], [10.083, 1.211, 15.082], [2.437, 2.69, 6.362], [6.149, 6.014, 19.027], [10.167, 6.987, 8.541], [5.939, 4.532, 11.159], [4.515, 3.868, 10.788], [8.587, 9.628, 13.196], [7.506, 3.908, 5.448], [3.442, 7.053, 11.329], [5.639, 10.429, 10.184], [3.308, 9.922, 7.665], [1.587, 2.715, 15.24], [5.055, 7.336, 6.503], [0.496, 9.617, 10.219], [9.077, 7.608, 9.577], [6.274, 5.769, 10.169], [8.332, 1.798, 12.579], [9.45, 9.128, 9.998], [10.209, 5.718, 11.637], [1.452, 8.335, 6.761], [1.031, 9.946, 8.762], [2.132, 7.002, 10.406], [2.326, 2.377, 10.641], [5.306, 8.948, 6.279], [1.148, 5.761, 10.837], [5.985, 4.961, 12.71], [5.923, 6.235, 5.637], [10.247, 4.506, 8.947], [1.723, 9.815, 7.34], [6.281, 4.722, 6.209], [6.855, 5.044, 7.698], [4.933, 3.802, 6.281], [8.547, 2.899, 7.616], [9.44, 5.187, 6.544], [0.447, 2.175, 8.21], [0.943, 2.064, 6.64], [4.836, 10.209, 7.238], [1.656, 1.539, 11.86], [8.555, 2.986, 11.483], [1.802, 7.342, 15.222], [9.393, 6.428, 17.017], [0.69, 6.474, 24.489], [0.685, 8.916, 24.551], [9.439, 2.528, 24.128], [2.435, 6.524, 22.53], [4.185, 6.473, 24.488], [2.436, 1.276, 22.546], [2.436, 7.77, 24.12], [0.722, 4.304, 18.834], [0.583, 5.254, 20.834], [9.436, 9.248, 22.737], [7.922, 10.11, 16.569], [5.938, 2.528, 24.128], [0.622, 5.376, 16.909], [6.088, 4.151, 19.993], [6.073, 9.634, 19.038], [0.603, 9.231, 19.406], [5.933, 6.528, 22.53], [0.552, 0.119, 20.938], [0.689, 5.111, 23.012], [2.436, 3.994, 22.731], [7.687, 8.916, 24.552], [0.687, 3.673, 24.547], [6.05, 6.237, 15.04], [9.436, 7.772, 24.121], [4.532, 5.392, 20.915], [7.803, 7.903, 20.232], [2.503, 10.443, 16.128], [2.235, 2.767, 18.022], [0.597, 7.778, 20.759], [4.195, 2.81, 17.304], [4.187, 10.363, 23.028], [7.63, 5.268, 20.958], [9.439, 6.524, 22.534], [9.383, 6.572, 20.429], [7.688, 10.364, 23.031], [5.938, 3.999, 22.733], [7.688, 1.231, 24.505], [2.437, 2.526, 24.129], [0.687, 10.363, 23.029], [9.44, 3.994, 22.729], [7.69, 5.11, 23.01], [0.69, 1.229, 24.505], [4.185, 8.914, 24.549], [9.264, 1.382, 20.403], [4.188, 1.228, 24.504], [2.432, 5.235, 19.079], [4.116, 0.151, 20.927], [7.686, 0.115, 20.941], [7.991, 4.984, 16.512], [5.938, 9.252, 22.741], [7.69, 3.673, 24.543], [5.937, 1.28, 22.546], [5.936, 7.77, 24.12], [9.456, 0.031, 18.839], [5.868, 0.922, 20.216], [4.127, 7.96, 20.284], [4.186, 5.11, 23.012], [2.436, 9.249, 22.738], [5.799, 3.866, 17.917], [9.438, 1.275, 22.548], [9.732, 7.932, 18.453], [7.685, 6.476, 24.483], [0.363, 2.606, 19.978], [7.897, 9.09, 18.39], [4.693, 2.712, 20.375], [7.419, 2.461, 19.965], [4.186, 3.671, 24.545], [5.804, 5.918, 17.016], [2.469, 6.733, 20.31], [5.878, 7.184, 20.581], [2.12, 8.078, 18.73], [0.588, 2.417, 12.736], [8.408, 3.034, 16.094], [4.553, 7.418, 17.353], [4.564, 1.146, 18.426], [5.212, 9.589, 15.853], [7.106, 9.066, 15.047], [1.952, 0.152, 18.728], [0.393, 8.124, 13.99], [5.517, 7.509, 12.822], [2.609, 1.649, 20.246], [9.441, 4.308, 11.852], [6.418, 0.212, 13.71], [3.953, 9.249, 17.945], [0.993, 1.19, 16.872], [0.051, 6.284, 13.145], [9.506, 7.706, 15.369], [3.87, 4.865, 16.521], [9.436, 5.365, 18.826], [9.649, 3.686, 14.595], [7.436, 7.474, 17.171], [4.004, 0.347, 14.438], [9.864, 2.835, 17.465], [2.296, 5.279, 15.268]]}, "structure_after_r2SCAN": {"cell_angstrom": [10.5, 10.5, 30.0], "elements": "O Si O Si O O Si Si O Si O Si O O O O Si O O O O Si Si O O O Si O O O O O Si O O O O Si O O O O Si O O Si Si Si O O O Si O O Si O O O O O O Si Si O O O O O Si Si Si Si O Hf O O Hf O O O Hf Hf O O O Hf O Hf O Hf O O Hf O O O O Hf O O O O O Hf Hf O O Hf Hf O O Hf Hf O Hf O O Hf O O O O O O O O Hf O Hf O Hf O O O O O O Hf O O O Hf Hf Hf O O Po O O O Po O Po O Ce O O Ce Ce O O O O O O Ce O Po", "tags": "001110000111110001010111100110010101011101101011111100110110000000000011112222222112121111212222121111112121222222222121111222211122121211112111111111111111111111111111", "positions_angstrom": [[10.264, 2.8, 5.725], [2.263, 7.018, 7.269], [3.788, 5.752, 13.764], [7.664, 0.264, 12.517], [4.613, 2.134, 15.448], [3.798, 2.827, 8.514], [10.419, 5.594, 7.765], [8.931, 3.667, 6.234], [3.517, 6.931, 6.266], [5.339, 6.13, 13.56], [4.742, 1.259, 10.424], [3.846, 2.562, 10.097], [7.089, 3.402, 10.916], [4.843, 9.162, 10.753], [2.628, 7.058, 8.85], [5.298, 7.05, 8.09], [6.586, 6.3, 8.682], [1.263, 8.322, 10.825], [7.691, 7.498, 8.747], [9.118, 6.709, 10.905], [1.378, 5.684, 7.086], [0.262, 2.514, 14.233], [4.281, 8.255, 11.973], [9.27, 2.32, 10.174], [0.729, 0.311, 11.254], [4.754, 1.205, 6.573], [3.985, 2.627, 6.91], [7.03, 0.08, 11.006], [2.75, 1.181, 12.888], [5.816, 10.239, 8.544], [1.142, 0.468, 6.355], [3.448, 9.085, 13.056], [9.658, 3.0, 8.795], [10.272, 1.141, 14.969], [2.437, 2.69, 6.362], [6.222, 6.022, 18.874], [10.167, 6.987, 8.541], [5.947, 4.512, 11.132], [4.508, 3.858, 10.802], [8.635, 9.623, 13.118], [7.506, 3.908, 5.448], [3.436, 7.032, 11.3], [5.64, 10.433, 10.166], [3.308, 9.922, 7.665], [1.563, 2.912, 15.134], [5.055, 7.336, 6.503], [0.489, 9.616, 10.212], [9.075, 7.616, 9.568], [6.268, 5.76, 10.158], [8.317, 1.792, 12.553], [9.447, 9.136, 9.983], [10.188, 5.722, 11.625], [1.452, 8.335, 6.761], [1.031, 9.946, 8.762], [2.117, 6.992, 10.394], [2.323, 2.36, 10.609], [5.306, 8.948, 6.279], [1.132, 5.755, 10.829], [6.039, 4.965, 12.671], [5.923, 6.235, 5.637], [10.247, 4.506, 8.947], [1.723, 9.815, 7.34], [6.281, 4.722, 6.209], [6.855, 5.044, 7.698], [4.933, 3.802, 6.281], [8.547, 2.899, 7.616], [9.44, 5.187, 6.544], [0.447, 2.175, 8.21], [0.943, 2.064, 6.64], [4.836, 10.209, 7.238], [1.627, 1.553, 11.827], [8.545, 2.978, 11.462], [1.877, 7.392, 15.074], [9.419, 6.458, 16.89], [0.746, 6.495, 24.316], [0.741, 8.936, 24.377], [9.495, 2.549, 23.954], [2.491, 6.544, 22.357], [4.241, 6.494, 24.314], [2.492, 1.296, 22.373], [2.492, 7.79, 23.946], [0.763, 4.331, 18.691], [0.64, 5.275, 20.656], [9.492, 9.269, 22.564], [7.919, 10.18, 16.471], [5.994, 2.548, 23.955], [0.643, 5.399, 16.74], [6.158, 4.172, 19.84], [6.116, 9.619, 18.909], [0.66, 9.233, 19.26], [5.989, 6.548, 22.356], [0.617, 0.145, 20.768], [0.745, 5.131, 22.839], [2.492, 4.014, 22.558], [7.743, 8.937, 24.379], [0.743, 3.693, 24.374], [6.125, 6.334, 14.939], [9.492, 7.792, 23.947], [4.584, 5.423, 20.735], [7.853, 7.919, 20.085], [2.594, 10.48, 15.997], [2.302, 2.786, 17.886], [0.653, 7.804, 20.62], [4.276, 2.819, 17.188], [4.243, 10.383, 22.855], [7.697, 5.282, 20.788], [9.495, 6.544, 22.36], [9.428, 6.599, 20.276], [7.744, 10.384, 22.857], [5.994, 4.019, 22.56], [7.744, 1.251, 24.332], [2.493, 2.546, 23.955], [0.743, 10.383, 22.856], [9.496, 4.014, 22.556], [7.746, 5.131, 22.836], [0.746, 1.249, 24.332], [4.241, 8.935, 24.375], [9.328, 1.409, 20.239], [4.244, 1.249, 24.331], [2.473, 5.266, 18.888], [4.174, 0.178, 20.75], [7.759, 0.133, 20.743], [8.013, 5.003, 16.394], [5.994, 9.273, 22.568], [7.746, 3.694, 24.37], [5.993, 1.3, 22.373], [5.992, 7.791, 23.946], [9.539, 0.059, 18.675], [5.921, 0.938, 20.04], [4.165, 7.989, 20.133], [4.242, 5.13, 22.838], [2.492, 9.269, 22.564], [5.913, 3.847, 17.759], [9.494, 1.295, 22.374], [9.773, 7.952, 18.323], [7.741, 6.496, 24.31], [0.461, 2.625, 19.847], [7.958, 9.144, 18.281], [4.735, 2.739, 20.16], [7.483, 2.482, 19.792], [4.242, 3.692, 24.371], [5.822, 5.914, 16.892], [2.529, 6.743, 20.148], [5.917, 7.212, 20.417], [2.16, 8.087, 18.567], [0.56, 2.48, 12.649], [8.385, 3.052, 16.105], [4.588, 7.4, 17.254], [4.657, 1.133, 18.252], [5.25, 9.534, 15.758], [7.142, 9.037, 15.006], [2.008, 0.166, 18.576], [0.46, 8.155, 13.903], [5.532, 7.536, 12.738], [2.646, 1.658, 20.104], [9.403, 4.321, 11.83], [6.427, 0.173, 13.63], [3.998, 9.268, 17.792], [1.079, 1.219, 16.756], [0.046, 6.308, 13.123], [9.603, 7.798, 15.306], [3.93, 4.86, 16.419], [9.476, 5.39, 18.676], [9.545, 3.601, 14.539], [7.491, 7.543, 17.021], [4.089, 0.334, 14.312], [9.881, 2.835, 17.397], [2.335, 5.29, 15.189]]}, "run_times": ["melt and quench of 2 cells with the learned potential PET-MAD, 64 runs (168 atoms): 2,161 to 6,933 s each on 4 vCPUs (AMD EPYC, Intel Xeon).", "r²SCAN relaxation, 127 runs (168 atoms): 713 to 6,654 s each on 16 vCPUs (AMD EPYC, Intel Xeon).", "HSE06 single point, 4 runs (168 atoms): 959 to 1,657 s each on 16 vCPUs (AMD EPYC, Intel Xeon).", "r²SCAN relaxation, with no result as it passed its time limit: 21,604 s on 16 vCPUs (Intel Xeon)."]}